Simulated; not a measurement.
{"formula": "HfMn4Pt15", "space_group": "P4/mmm", "property": "electric field gradients and quadrupole couplings", "method": {"name": "r²SCAN", "program": "dft", "known_error": "These runs use the DFT code's usual PAW data, as the ground state did."}, "notes": ["The gradients are for atoms at rest. Vzz is the tensor's principal value of largest size. A coupling is the size of eQVzz/h, for the isotope's tabulated quadrupole moment Q (Stone, IAEA, INDC(NDS)-0833, 2021). A site's number counts its element's sites in the structure's order.", "Spin–orbit coupling is left out, which can move the gradients at and beside Hf and Pt. In our tests it moved some heavy elements' by next to nothing, and Bi's in Bi₂Se₃ by over half.", "The gradients are those of the magnetic state, whose order, uneven filling of the orbitals or slight distortion can give a site a gradient or an asymmetry that the structure's symmetry forbids. Where it makes a site's atoms differ, the largest is given. An NQR line leaves out the hyperfine field of that order, which would split it.", "The remaining notes are on the crystal's structure and ground state.", "r²SCAN can give a metal moments that are too large, or that the real one lacks, and can choose the wrong order."], "structure": {"cell": {"a": 3.932, "c": 19.638}, "sites": [["Hf", "1a", 0, 0, 0], ["Mn", "2g", 0, 0, 0.2044], ["Mn", "2g", 0, 0, 0.401], ["Pt", "1c", 0.5, 0.5, 0], ["Pt", "2e", 0, 0.5, 0.5], ["Pt", "2h", 0.5, 0.5, 0.2025], ["Pt", "2h", 0.5, 0.5, 0.4011], ["Pt", "4i", 0, 0.5, 0.1027], ["Pt", "4i", 0, 0.5, 0.3022]], "relaxed_in": "r²SCAN", "starting_structure": "a guess, made by putting other elements into another crystal's structure, and relaxing or resizing it with learned potentials"}, "values": {"sites": {"Hf": {"Vzz_1e21_V_per_m2": -2.0, "asymmetry": 0.0, "isotope": "177Hf", "quadrupole_coupling_size_MHz": 163, "highest_NQR_line_MHz": 34.9}, "Mn1": {"Vzz_1e21_V_per_m2": 0.14, "asymmetry": 0.0, "isotope": "55Mn", "quadrupole_coupling_size_MHz": 1.08, "highest_NQR_line_MHz": 0.324}, "Mn2": {"Vzz_1e21_V_per_m2": null}, "Pt1": {"Vzz_1e21_V_per_m2": -11.3, "asymmetry": 0.0, "Vzz_axis": "along c"}, "Pt2": {"Vzz_1e21_V_per_m2": -2.35, "asymmetry": 0.32, "Vzz_axis": "at right angles to c"}, "Pt3": {"Vzz_1e21_V_per_m2": -2.23, "asymmetry": 0.0, "Vzz_axis": "along c"}, "Pt4": {"Vzz_1e21_V_per_m2": -2.24, "asymmetry": 0.0, "Vzz_axis": "along c"}, "Pt5": {"Vzz_1e21_V_per_m2": -5.16, "asymmetry": 0.11, "Vzz_axis": "at right angles to c"}, "Pt6": {"Vzz_1e21_V_per_m2": -2.78, "asymmetry": 0.28, "Vzz_axis": "at right angles to c"}}}, "ground_state": {"method": "r²SCAN", "program": "dft", "energy_above_hull_meV_per_atom": 3, "magnetic_order": "ferromagnetic"}, "notes_on_the_results": {"notes": ["In 10²¹ V/m², Vzz comes out as −0.05 (asymmetry 0.00) at Mn2. That isn't given as a value, since it changes much with the k-points.", "By Löwdin's projections in the DFT code, Pt1's d orbitals hold 8.95 electrons, and dxy + dx²−y² − (dxz + dyz)/2 − dz² is 0.00, with z along the axis of Vzz; Pt5's d orbitals hold 8.98 electrons, and dxy + dx²−y² − (dxz + dyz)/2 − dz² is +0.05, with z along the axis of Vzz; Pt6's d orbitals hold 9.01 electrons, and dxy + dx²−y² − (dxz + dyz)/2 − dz² is +0.09, with z along the axis of Vzz. These counts move charge from anions to cations, so they compare only between sites with like neighbours, and to about 0.03 electron. A positive imbalance makes Vzz more positive, but uneven p orbitals, which aren't counted, often outweigh it.", "The gradient at Pt1, Pt2, Pt3, Pt4, Pt5 and Pt6 is what is left of large parts that cancel.", "At Hf and Mn1, a coarser mesh of k-points may change the gradient by up to a quarter, or by 0.04 × 10²¹ V/m² where it is small.", "We haven't compared a gradient at Pt1, Pt2, Pt3, Pt4, Pt5 and Pt6 with measurement, so the known error doesn't cover it."]}, "run_times": {"this_property": ["r²SCAN single point with electric field gradients (20 atoms, 676 k-points, spin-polarised): 90 s on 16 vCPUs (Intel Xeon).", "r²SCAN single point with electric field gradients on a coarser k-mesh as a check (20 atoms, 324 k-points, spin-polarised): 69 s on 16 vCPUs (Intel Xeon).", "r²SCAN single point (20 atoms, 784 k-points, spin-polarised): 3.9 min on 16 vCPUs (Intel Xeon).", "Together these used 1.7 vCPU-hours."]}}